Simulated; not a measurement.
{"formula": "Ca2Mg2In2N", "space_group": "I4_1/amd", "property": "orbital make-up of the electronic states", "method": {"name": "r²SCAN, with Löwdin's projections of the states", "program": "our DFT code", "known_error": "In our tests on 61 crystals, our DFT code and VASP agreed within 0.05 eV on a centre and 1 point on a share nine times in ten, but another choice of orbitals often changes a share by 10 to 60% of itself, and typically moves a centre by 0.1 eV, or by 0.3 for an early metal's d and 0.7 for a metal's p."}, "notes": ["Our DFT code projects the states on free atoms' orbitals, made orthogonal by Löwdin's method, and our own script averages over energy, so counts and shares are approximate.", "A shell's centre is the mean energy of the middle 80% of its filled states, over all its element's atoms, and its marks are the means around their 10% and 90% points. Its count includes its share of the bonds, so a formally empty shell has one too.", "What a shell has below the lowest energy that is counted, as in the 2s bands of N, O and F, is left out, so its count can be short.", "Energies are from the Fermi level, and states are counted down to −12 eV, or −17 for In 5s. A shell may have gaps between its marks, so its centre is a mean and needn't be a level. Weight in a distant band can pull a mark far out, and the centre too.", "Densities of states are of both spins, and are converged to about 5%, except beside narrow peaks and in dips. Those at the Fermi level are averaged over about 0.1 eV, so beside a steep edge they take in its tail.", "The rest of the states lies in shells that aren't named, such as most elements' outer s, or in no orbital, as between the atoms. Most metals' empty p shells aren't projected on, so their neighbours' counts and shares take in part of that weight.", "The empty d shell of Ca is projected on for the shares, and not for the counts.", "The d shell of Ca is wide enough to take in part of the neighbours' states, so its weight at the Fermi level can be too high.", "These states are calculated without spin–orbit coupling, which would split In 5p."], "structure": {"origin_choice": 2, "cell": {"a": 4.876, "c": 25.252}, "sites": [["Ca", "8e", 0, 0.25, 0.1263], ["Mg", "8e", 0, 0.25, 0.7916], ["In", "8e", 0, 0.25, 0.2846], ["N", "4a", 0, 0.75, 0.125]], "relaxed_in": "r²SCAN", "starting_structure": "a calculated one, made by putting other elements into a structure from the Materials Project or the Crystallography Open Database and relaxing it with the learned potential PET-OMat"}, "values": {"filled_shells": {"In 5s": {"electrons_per_atom": 1.4, "centre_eV": -5.57, "lower_mark_eV": -7.8, "upper_mark_eV": -2.1}, "In 5p": {"electrons_per_atom": 3.1, "centre_eV": -2.22, "lower_mark_eV": -5.4, "upper_mark_eV": -0.5}, "N 2p": {"electrons_per_atom": 4.9, "centre_eV": -2.8, "lower_mark_eV": -4.2, "upper_mark_eV": -1.7}}, "states_at_the_fermi_level_per_eV_per_atom": 0.21, "mean_states_per_eV_per_atom_in_ranges_from_the_fermi_level": {"−1.5 to 0 eV": 0.32, "−0.3 to 0 eV": 0.25, "0 to 0.3 eV": 0.18, "0 to 1.5 eV": 0.24}, "shares_at_the_fermi_level_percent": {"In 5p": 57, "Ca 3d": 23, "N 2p": 4, "In 5s": 4, "the rest": 12}, "states_at_the_fermi_level_per_eV_per_atom_of_its_element": {"Ca 3d": 0.17, "In 5s": 0.029, "In 5p": 0.42, "N 2p": 0.06}}, "ground_state": {"method": "r²SCAN", "program": "our DFT code", "energy_above_hull_meV_per_atom": 42, "magnetic_order": "none"}, "notes_on_the_results": {"notes": ["Within 1.5 eV of the Fermi level the density of states, per eV and atom and averaged over about 0.1 eV, is highest (0.52) at the lower end of that range. Within 1.5 eV of the Fermi level it is lowest (0.14) at +0.85 eV."]}, "run_times": {"this_property": ["Our DFT code, r²SCAN single point with density of states, 2 runs (14 atoms, 8×8×8 k-mesh, 14×14×14 k-mesh for the density of states): 40 to 41 s each on 16 vCPUs (AMD EPYC).", "Of these, the runs added for the analysis of the shells (methods run: r²SCAN) used 11 vCPU-minutes.", "Of these, the runs added for the analysis of the Fermi level (methods run: r²SCAN) used 11 vCPU-minutes.", "A calculation may also rest on runs that weren't added for it."]}}